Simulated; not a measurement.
{"formula": "BaMn2P2", "space_group": "I4/mmm", "property": "surface energy and band edges", "of": {"face": "(1 0 3)", "termination": "Mn, with P at 0.55 Å beneath it as cut"}, "method": {"name": "r²SCAN on a slab, with HSE06 for the band edges that are marked so", "program": "dft", "known_error": "Magnets with a gap are untested, and on ten faces of other crystals ionisation energies were on average 0.8 eV too low in r²SCAN and 0.4 eV off in HSE06, and up to 1.7 and 1.1 too low."}, "notes": ["The slab was started in the crystal's magnetic order, and no other was tried at the face.", "The moments are sizes, for each element's outermost atoms, however deep those lie. Each is within a sphere whose radius is about 0.4 of its atom's shortest bond, so a change in that bond at the face changes the value by that alone.", "The cut breaks 11.1 Ba–P (3.43 Å), 5.6 Mn–Mn (2.85 Å) and 5.6 Mn–P (2.44 Å) bonds per nm², for the two new faces together.", "The slab's atoms weren't shaken in DFT, so any distortion that orders the orbitals at the face may have been missed. In our tests with a U on six faces whose ions have a choice of orbitals, shaking lowered two surface energies, by 12 and 23%.", "The slab is bare and stoichiometric. A learned potential (PET-OMat) chose its cut and starting positions, from which r²SCAN relaxed it, with its middle held. A reconstruction may have been missed.", "The remaining notes are on the crystal's structure and ground state.", "r²SCAN can choose the wrong magnetic order, or give one to a crystal that really has none."], "caution": "The crystal's structure or ground state is in some doubt; see the notes after the results.", "values": {"surface_energy_J_per_m2": 0.73, "ionisation_energy_eV": 3.47, "electron_affinity_eV": 3.01, "ionisation_energy_hse06_eV": 3.87, "electron_affinity_hse06_eV": 2.85, "gap_at_face_eV": 0.46, "tensile_surface_stress_averaged_over_directions_N_per_m": 0.6, "outer_atoms_move_out_from_slab_middle_A": {"Mn": -0.15}, "moment_within_spheres_of_topmost_atoms_μB": {"Mn": 3.92}, "their_moment_within_spheres_in_the_crystal_μB": {"Mn": 3.7}}, "structure": {"cell": {"a": 4.036, "c": 13.07}, "sites": [["Ba", "2a", 0, 0, 0], ["Mn", "4d", 0, 0.5, 0.25], ["P", "4e", 0, 0, 0.3544]], "relaxed_in": "r²SCAN", "starting_structure": "a calculated one from the Materials Project", "slab": {"atoms": 30, "thickness_A": 17.8, "surface_cell": {"a": 4.04, "b": 9.13, "gamma": 102.8}}}, "ground_state": {"method": "r²SCAN", "program": "dft", "energy_above_hull_meV_per_atom": 0, "magnetic_order": "antiferromagnetic"}, "notes_on_the_results": {"notes": ["The remaining notes are on the crystal's structure and ground state.", "Without a U, the gap in r²SCAN of a compound with moments on an open d shell can be several times too narrow."]}, "run_times": {"this_property": ["The learned potential PET-OMat, first guess at the structure, which DFT may not use (5 atoms): 10 s on 4 vCPUs (Intel Xeon).", "The learned potential PET-OMat, screening and relaxations of candidate slabs, 3 runs (at most 96 atoms): from 38 s (1 face) to 2.4 min (12 faces) on 16 vCPUs (AMD EPYC), summing to 3.7 min.", "r²SCAN relaxation in a fixed cell, 8 runs (spin-polarised, cell with vacuum): from 22 s (20 atoms, 16 k-points, 5 steps) to 2.1 min (60 atoms, 12 k-points, 4 steps) on 16 vCPUs (AMD EPYC), summing to 8.1 min.", "r²SCAN single point, 6 runs (spin-polarised): from 20 s (5 atoms, 336 k-points) to 71 s (20 atoms, 25 k-points, cell with vacuum) on 4 vCPUs (AMD EPYC), summing to 3.9 min.", "r²SCAN single point, 10 runs (spin-polarised): from 16 s (10 atoms, 144 k-points) to 2.4 min (60 atoms, 16 k-points, cell with vacuum) on 16 vCPUs (AMD EPYC), summing to 8.8 min.", "r²SCAN single point with band energies, 4 runs (spin-polarised, cell with vacuum): from 80 s (30 atoms, 25 k-points, bands at 28 k-points) to 4.5 min (60 atoms, 16 k-points, bands at 20 k-points) on 16 vCPUs (AMD EPYC), summing to 12 min.", "r²SCAN single point with band energies, 2 runs (5 atoms, bands at 1 k-point, spin-polarised): 7 s (75 k-points) and 13 s (243 k-points) on 4 vCPUs (AMD EPYC).", "HSE06 single point with band energies (5 atoms, 75 k-points, bands at 4 k-points, spin-polarised): 27 s on 16 vCPUs (AMD EPYC).", "HSE06 single point, 4 runs (spin-polarised, cell with vacuum): from 12 min (20 atoms, 8 k-points) to 75 min (40 atoms, 6 k-points) on 16 vCPUs (AMD EPYC), summing to 2.2 h.", "Together these used 45 vCPU-hours.", "These runs were for 4 cuts of its faces together."]}}